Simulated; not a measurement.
{"formula": "KTl3F6", "space_group": "P2_1/c", "property": "relaxed structure and formation energy", "method": {"name": "r²SCAN", "program": "our DFT code", "known_error": "On oxides and halides in our tests, it missed measured formation enthalpies by 0.07 eV per atom and volumes by 1% on average. Its competing phases and elements may have used any of our builds. Put on one zero, their energies agreed within 0.13 meV per atom in nine of ten, but about one magnetic run in fifty ended in another state."}, "notes": ["A learned potential took the relaxation's first steps, and DFT finished it. No distortion of lower symmetry was looked for, except any that an order of spins or orbitals brings, so the crystal may be unstable against one.", "The values with spin–orbit coupling rest on a further run, with no atom moved. All the others leave it out. In our tests on six compounds, our DFT code and VASP differed by 0.01 eV per atom on average in the coupling's effect on the formation energy.", "The hull is built from a list of measured and predicted phases of these elements, in the same method. Most of those were relaxed by a learned potential and then loosely by DFT, which in a few left the potential's cell as it was.", "Without spin–orbit coupling, which lowers free atoms of Tl, Pb, Bi and Po, the cohesive energy is too high.", "A label such as Tl1 counts that element's sites, in the structure's order.", "The formation energy is relative to bcc K, hcp Tl and F₂ molecules.", "The gap of a halide in r²SCAN is typically 25 to 35% too narrow, by our tests."], "values": {"formation_energy_eV_per_atom": -2.211, "energy_above_hull_meV_per_atom": 7, "cohesive_energy_eV_per_atom": 3.45, "band_gap_eV": 3.47, "gap_is_direct": true, "least_direct_gap_eV": 3.47, "density_g_per_cm3": 6.55, "volume_Å3_per_atom": 19.43, "magnetic_order": "none", "formation_energy_with_spin_orbit_eV_per_atom": -2.159, "band_gap_with_spin_orbit_eV": 3.44, "least_direct_gap_with_spin_orbit_eV": 3.44, "dimensions_of_bonding": 3, "is_polar": false, "nearest_neighbours_Å": {"Tl–F": 2.17, "K–F": 2.6}, "neighbours": {"K": "6 F (4 at 2.60 and 2 at 2.64 Å) [KF₆ octahedron, angles 80 to 100°]", "Tl1": "6 F (2 at 2.17, 2 at 2.18 and 2 at 2.19 Å) [TlF₆ octahedron, angles 86 to 94°]", "Tl2": "6 F at 2.73 to 2.89 Å [2 more F at 3.47 to 3.53 Å]", "F1": "3 Tl (1 at 2.19, 1 at 2.73 and 1 at 2.80 Å) and 1 K at 2.60 Å", "F2": "3 Tl (1 at 2.17, 1 at 2.85 and 1 at 2.89 Å) and 1 K at 2.64 Å", "F3": "3 Tl (1 at 2.18, 1 at 2.74 and 1 at 2.77 Å) and 1 K at 2.60 Å"}, "shortest_distances_of_other_pairs_Å": {"K–Tl": 3.76, "Tl–Tl": 3.77}, "lowest_mixture_of_other_formulas": [{"formula": "Tl3F5", "space_group": "Pnma", "share_of_atoms": 0.4, "formation_energy_eV_per_atom": -2.007, "structure_is_from": "Alexandria"}, {"formula": "K2TlF5", "space_group": "Pnma", "share_of_atoms": 0.4, "formation_energy_eV_per_atom": -2.596, "structure_is_from": "Alexandria"}, {"formula": "TlF", "space_group": "Pbcm", "share_of_atoms": 0.2, "formation_energy_eV_per_atom": -1.882, "structure_is_from": "the Materials Project"}], "energy_above_that_mixture_meV_per_atom": 7}, "structure": {"cell": {"a": 6.236, "b": 6.782, "c": 11.067, "beta": 123.9}, "sites": [["K", "2a", 0, 0, 0], ["Tl", "2d", 0.5, 0, 0.5], ["Tl", "4e", 0.2255, 0.0467, 0.7362], ["F", "4e", 0.1811, 0.1653, 0.4805], ["F", "4e", 0.2505, 0.7442, 0.4349], ["F", "4e", 0.3605, 0.0576, 0.2735]], "relaxed_in": "r²SCAN", "before_relaxation": {"source": "a calculated one from the Alexandria database", "space_group": "P2_1/c", "cell": {"a": 6.451, "b": 6.812, "c": 11.285, "beta": 124.42}, "sites": [["K", "2a", 0, 0, 0], ["Tl", "2d", 0.5, 0, 0.5], ["Tl", "4e", 0.2291, 0.0444, 0.7404], ["F", "4e", 0.1796, 0.1732, 0.4652], ["F", "4e", 0.2557, 0.738, 0.433], ["F", "4e", 0.3758, 0.0535, 0.2749]]}}, "notes_on_the_results": {"notes": ["Through its 6 F, Tl1 shares edges with 4 Tl, and corners with 4 Tl (Tl–F–Tl 104 to 122°). Through its 6 F, Tl2 shares edges with 3 Tl, and corners with 6 Tl (Tl–F–Tl 104 to 122°). That count leaves out K.", "Another structure of this formula, one built by analogy with a form of NaTl₃F₆, in space group Fm-3m, lies 48 meV per atom above the crystal.", "The relaxed crystal is itself among the listed phases, one from Alexandria.", "No moments survive from a start with parallel spins.", "The band gap is direct, at Γ."]}, "run_times": {"relaxation_and_ground_state": ["The learned potential PET-MAD, first guess at the structure, which DFT may not use (20 atoms): 11 s on 4 vCPUs (AMD EPYC).", "Our DFT code, r²SCAN single point, 2 runs (20 atoms, 24 k-points): 13 s and 54 s (spin-polarised) on 4 vCPUs (Intel Xeon).", "Our DFT code, r²SCAN single point (20 atoms, 96 k-points): 8 s on 16 vCPUs (Intel Xeon).", "Our DFT code, r²SCAN relaxation (20 atoms, 24 k-points, 9 steps): 9 s on 16 vCPUs (AMD EPYC).", "Our DFT code, r²SCAN single point with band energies, 2 runs (20 atoms, 24 k-points): 7 s (bands at 78 k-points) and 12 s (bands at 27 k-points) on 16 vCPUs.", "Our DFT code, r²SCAN+SOC single point with band energies (20 atoms, 24 k-points, bands at 13 k-points): 26 s on 16 vCPUs (Intel Xeon).", "Together these used 22 vCPU-minutes."]}}